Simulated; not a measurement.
{"material": "amorphous La₅₄Hf₄₆ oxynitride with 33% N", "nominal_atomic_percent": {"Hf": 18.51, "La": 21.73, "N": 19.72, "O": 40.04}, "how_its_cells_were_made": "The learned potential PET-MAD-S 1.6 cooled 6 melts of about 102 atoms (starting temperature 4500 K) at 98 to 99 K/ps, with its pressure corrected to DFT's, to 45% of their starting temperature, and then to 300 K in a few ps. VASP, in r²SCAN+rVV10 without spin, then relaxed each glass's atoms and volume at 0 K. Springs kept the hot anions from pairing. So fast a quench leaves more disorder than a real glass has, and the composition may really crystallise or unmix.", "cell": "Number 1 of 6. One cell's values scatter about the glass's.", "atoms_in_the_cell": {"Hf": 19, "La": 22, "N": 20, "O": 41}, "structure": {"method": "A learned potential's quench, last relaxed in r²SCAN+rVV10 by our DFT code.", "cubic_cell_side_angstrom": 11.8, "positions_angstrom": {"Hf": [[3.11, 9.42, 5.71], [5.43, 9.78, 3.47], [0.21, 8.56, 5.07], [8.59, 8.88, 3.21], [8.89, 6.78, 10.66], [1.53, 1.68, 11.26], [0.07, 2.0, 2.45], [3.27, 3.44, 4.37], [8.01, 0.73, 1.48], [7.49, 1.27, 7.3], [11.15, 10.75, 2.48], [6.35, 8.99, 6.44], [0.51, 10.47, 11.21], [10.36, 2.58, 7.45], [11.39, 11.47, 8.28], [4.65, 0.48, 6.6], [9.38, 9.96, 0.03], [2.3, 7.38, 10.76], [6.17, 4.28, 6.6]], "La": [[10.03, 1.29, 10.71], [9.46, 11.23, 5.34], [7.66, 3.69, 9.9], [3.02, 3.07, 8.04], [3.47, 0.43, 2.28], [9.09, 5.86, 6.82], [6.62, 2.5, 4.0], [11.13, 7.14, 1.74], [11.71, 4.77, 10.47], [1.31, 0.55, 5.3], [7.71, 10.46, 9.21], [9.04, 4.2, 1.84], [5.81, 6.81, 8.85], [3.6, 10.25, 9.06], [5.44, 0.99, 10.79], [2.94, 7.46, 2.64], [3.58, 6.26, 6.13], [4.84, 4.23, 1.11], [6.45, 6.27, 3.81], [0.05, 7.87, 8.26], [5.71, 8.58, 0.32], [0.36, 5.01, 4.7]], "N": [[7.52, 9.48, 4.79], [4.94, 4.56, 4.96], [1.76, 2.13, 3.44], [4.49, 8.33, 4.51], [6.37, 11.13, 7.2], [4.19, 9.78, 1.89], [9.06, 10.77, 2.04], [10.02, 5.73, 0.16], [1.85, 8.03, 6.35], [11.21, 9.3, 0.81], [5.78, 2.26, 6.66], [8.13, 8.61, 11.2], [0.88, 0.34, 9.92], [0.66, 0.18, 1.08], [1.64, 9.14, 10.12], [10.53, 9.37, 3.87], [9.58, 0.49, 7.82], [10.11, 6.42, 9.06], [10.51, 10.53, 10.08], [11.15, 0.57, 3.76]], "O": [[7.45, 8.48, 8.01], [8.91, 6.88, 3.03], [7.66, 4.62, 5.22], [6.18, 6.87, 6.25], [0.26, 1.4, 7.24], [10.41, 3.13, 9.34], [8.56, 2.07, 2.8], [11.7, 2.68, 0.26], [1.66, 10.04, 4.38], [4.46, 8.77, 7.37], [7.11, 5.91, 10.71], [11.48, 10.15, 6.78], [8.05, 1.1, 5.36], [4.77, 6.5, 1.65], [6.74, 4.37, 2.35], [2.16, 4.3, 6.12], [6.75, 8.61, 2.36], [4.59, 11.31, 4.65], [7.23, 5.2, 8.14], [1.86, 3.27, 10.08], [10.94, 7.19, 6.12], [4.22, 7.61, 10.45], [8.22, 11.61, 11.41], [4.44, 2.61, 2.9], [3.23, 1.86, 5.84], [8.52, 2.42, 0.2], [6.11, 0.62, 1.78], [2.9, 11.07, 6.88], [3.38, 1.37, 0.17], [2.58, 5.21, 3.61], [5.56, 10.38, 10.33], [4.54, 4.95, 7.87], [1.44, 6.29, 9.4], [7.3, 1.35, 9.38], [10.77, 4.18, 6.39], [11.12, 3.89, 2.92], [5.64, 3.28, 10.97], [1.55, 6.77, 0.68], [4.11, 0.88, 8.66], [0.68, 7.2, 3.66], [8.41, 3.09, 7.48]]}}, "density": {"method": "The volume that VASP's r²SCAN+rVV10 gave after the learned potential's quench.", "known_error": "It was 4% from the measured density (root mean square) in 45 oxide glasses and dense films.", "g_per_cm3": 7.46}, "thermal_conductivity": {"method": "Calculated by the harmonic theory of Allen and Feldman, in r²SCAN+rVV10 without spin, by our plane-wave PAW DFT code. That relaxed the cell's atoms again at its volume, to 0.003 eV/Å, and found its force constants by perturbation theory, at 500 eV and Γ. They were interpolated to 4×4×4 wavevectors, with the long-ranged forces of the Born charges. A mode's diffusivity sums its couplings to the others by the heat flux, and we gave that sum's delta function a Gaussian's standard deviation of 0.87 meV, which is four spacings of the lower half of the modes. The modes have Bose–Einstein statistics, and the structure is frozen at every temperature. Anharmonicity, the long free paths of sound waves, any electrons' heat and a film's interfaces are left out.", "known_error": "It usually reads low, and it failed its check on films. For about 55 bulk oxide glasses at room temperature, it gave a median 0.8 of the measured value, and 0.65 to 1.1 for eight in ten. About a quarter of those were measured as diffusivities, which we multiplied by our own heat capacities. For 19 oxide and nitride films the median was 0.8 too, but that range was 0.5 to 1.6, and it predicted the changes between one laboratory's films no better than assuming none. In–Zn and In–Ga–Zn oxides read 0.45 to 0.75, and no oxide of Hf or Zr could be checked. Other temperatures are nearly unchecked, and the cold values can be much lower still, as Si₃N₄'s was at 100 K.", "at_300_k_w_per_m_k": 0.702, "along_x_y_and_z_at_300_k_w_per_m_k": [0.721, 0.674, 0.712], "by_temperature_w_per_m_k": {"100 K": 0.396, "150 K": 0.516, "200 K": 0.602, "250 K": 0.661, "300 K": 0.702, "400 K": 0.752, "500 K": 0.779, "600 K": 0.795}}, "dielectric_response": {"method": "Perturbation theory in r²SCAN+rVV10 by our DFT code, on a shifted 2×2×2 mesh, with the ions' part from the harmonic modes at Γ. One soft mode can dominate that part in a cell.", "known_error": "These weren't themselves checked against measurements. In 356 oxide cells both constants were a median 2% above those of a method in VASP, whose static constant erred by about 25% against measured oxides. That one was 1.6 to 1.8 times too high for five of nine films with much La or Zr, and only 0.4 to 0.6 of the four highest measured constants, those of Nb₂O₅, SrTa₂O₆, LaLuO₃ and a bismuth borate.", "electronic_dielectric_constant": 5.04, "static_dielectric_constant": 26.0, "mean_born_charges_e": {"Hf": 4.23, "La": 4.16, "N": -3.16, "O": -2.65}}, "run_times": ["r²SCAN+rVV10 relaxation, perturbation theory with a field and Allen–Feldman sums in our DFT code (102 atoms): 1,069 s on 16 vCPUs (AMD EPYC)."]}